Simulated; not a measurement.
{"material": "amorphous Hf₃₆Ta₂₉Al₁₈Zr₁₇ oxide", "nominal_atomic_percent": {"Al": 5.89, "Hf": 11.78, "O": 67.27, "Ta": 9.49, "Zr": 5.56}, "how_its_cells_were_made": "The learned potential PET-MAD-S 1.6 cooled 6 melts of about 102 atoms (starting temperature 4200 to 4500 K) at 91 to 99 K/ps, with its pressure corrected to DFT's, to 45% of their starting temperature, and then to 300 K in a few ps. VASP, in r²SCAN+rVV10 without spin, then relaxed each glass's atoms and volume at 0 K. Springs kept the hot anions from pairing. So fast a quench leaves more disorder than a real glass has, and the composition may really crystallise or unmix.", "cell": "Number 1 of 6. One cell's values scatter about the glass's.", "atoms_in_the_cell": {"Al": 6, "Hf": 12, "O": 68, "Ta": 10, "Zr": 5}, "structure": {"method": "A learned potential's quench, last relaxed in r²SCAN+rVV10 by our DFT code.", "cubic_cell_side_angstrom": 10.672, "positions_angstrom": {"Al": [[8.11, 0.6, 3.02], [7.62, 1.42, 8.09], [1.37, 3.18, 0.44], [5.39, 7.55, 7.6], [0.24, 0.77, 3.53], [2.79, 0.18, 4.63]], "Hf": [[9.35, 4.07, 9.64], [10.43, 0.25, 7.08], [2.88, 0.89, 1.63], [9.69, 0.83, 0.27], [6.98, 6.29, 0.44], [8.71, 2.88, 5.03], [3.78, 5.9, 10.03], [4.2, 7.76, 4.55], [6.54, 4.2, 7.22], [7.01, 3.31, 2.0], [5.25, 1.89, 4.69], [4.06, 9.09, 10.32]], "O": [[4.37, 10.4, 8.7], [6.19, 0.17, 5.16], [3.59, 2.05, 9.32], [2.8, 2.95, 1.58], [8.68, 3.94, 3.16], [0.05, 5.25, 8.45], [1.66, 4.67, 6.42], [5.38, 5.9, 6.86], [3.81, 0.93, 6.04], [0.53, 2.93, 9.46], [6.11, 2.54, 8.45], [7.97, 9.46, 3.67], [1.27, 0.99, 5.16], [8.72, 2.26, 9.3], [0.57, 2.6, 3.43], [0.23, 7.9, 0.97], [10.23, 2.28, 6.48], [6.65, 5.33, 2.34], [5.85, 2.68, 0.49], [4.35, 8.99, 2.85], [10.55, 4.09, 0.98], [0.23, 8.54, 3.54], [4.27, 5.63, 4.23], [2.38, 7.39, 3.58], [1.68, 5.02, 2.85], [8.67, 9.67, 0.37], [9.66, 8.25, 8.09], [10.37, 4.27, 4.92], [7.14, 2.09, 3.78], [8.2, 7.3, 5.67], [0.96, 1.44, 0.79], [7.54, 4.68, 5.4], [8.23, 4.97, 8.13], [6.91, 8.41, 7.98], [2.78, 9.24, 5.27], [7.55, 2.43, 6.58], [9.92, 10.63, 2.22], [0.24, 6.69, 5.96], [5.71, 5.64, 9.73], [6.2, 7.65, 3.99], [9.32, 1.02, 4.35], [2.4, 9.87, 0.54], [4.57, 0.3, 0.59], [0.14, 9.4, 5.93], [4.18, 5.35, 1.32], [7.66, 7.58, 1.98], [5.24, 8.52, 6.15], [6.94, 0.27, 9.37], [9.61, 6.3, 3.05], [3.03, 7.46, 0.44], [2.05, 2.52, 7.26], [6.6, 0.07, 2.14], [4.16, 7.65, 8.85], [3.39, 4.96, 8.12], [5.11, 3.27, 3.07], [2.91, 3.52, 4.68], [9.83, 10.59, 9.08], [8.01, 4.55, 0.35], [8.3, 10.58, 7.13], [5.72, 8.32, 0.59], [4.99, 3.51, 6.04], [1.77, 10.52, 3.01], [2.96, 6.84, 6.01], [1.58, 10.63, 7.96], [3.87, 1.03, 3.49], [8.41, 1.82, 1.49], [2.21, 4.56, 10.21], [8.21, 7.37, 10.0]], "Ta": [[1.6, 4.13, 8.37], [1.19, 8.05, 5.1], [8.34, 9.12, 9.16], [3.6, 5.03, 6.05], [6.22, 8.97, 2.39], [3.13, 0.89, 7.81], [10.51, 4.61, 2.84], [1.13, 3.01, 5.37], [5.4, 1.44, 9.9], [3.59, 4.41, 2.75]], "Zr": [[7.7, 6.11, 3.92], [9.44, 8.54, 2.1], [9.37, 6.56, 7.17], [7.15, 9.27, 5.75], [1.86, 8.4, 1.89]]}}, "density": {"method": "The volume that VASP's r²SCAN+rVV10 gave after the learned potential's quench.", "known_error": "It was 4% from the measured density (root mean square) in 45 oxide glasses and dense films.", "g_per_cm3": 7.73}, "thermal_conductivity": {"method": "Calculated by the harmonic theory of Allen and Feldman, in r²SCAN+rVV10 without spin, by our plane-wave PAW DFT code. That relaxed the cell's atoms again at its volume, to 0.003 eV/Å, and found its force constants by perturbation theory, at 500 eV and Γ. They were interpolated to 4×4×4 wavevectors, with the long-ranged forces of the Born charges. A mode's diffusivity sums its couplings to the others by the heat flux, and we gave that sum's delta function a Gaussian's standard deviation of 1.2 meV, which is four spacings of the lower half of the modes. The modes have Bose–Einstein statistics, and the structure is frozen at every temperature. Anharmonicity, the long free paths of sound waves, any electrons' heat and a film's interfaces are left out.", "known_error": "It usually reads low, and it failed its check on films. For about 55 bulk oxide glasses at room temperature, it gave a median 0.8 of the measured value, and 0.65 to 1.1 for eight in ten. About a quarter of those were measured as diffusivities, which we multiplied by our own heat capacities. For 19 oxide and nitride films the median was 0.8 too, but that range was 0.5 to 1.6, and it predicted the changes between one laboratory's films no better than assuming none. In–Zn and In–Ga–Zn oxides read 0.45 to 0.75, and no oxide of Hf or Zr could be checked. Other temperatures are nearly unchecked, and the cold values can be much lower still, as Si₃N₄'s was at 100 K.", "at_300_k_w_per_m_k": 0.81, "along_x_y_and_z_at_300_k_w_per_m_k": [0.877, 0.766, 0.788], "by_temperature_w_per_m_k": {"100 K": 0.374, "150 K": 0.528, "200 K": 0.65, "250 K": 0.742, "300 K": 0.81, "400 K": 0.898, "500 K": 0.947, "600 K": 0.978}}, "dielectric_response": {"method": "Perturbation theory in r²SCAN+rVV10 by our DFT code, on a shifted 2×2×2 mesh, with the ions' part from the harmonic modes at Γ. One soft mode can dominate that part in a cell.", "known_error": "These weren't themselves checked against measurements. In 356 oxide cells both constants were a median 2% above those of a method in VASP, whose static constant erred by about 25% against measured oxides. That one was 1.6 to 1.8 times too high for five of nine films with much La or Zr, and only 0.4 to 0.6 of the four highest measured constants, those of Nb₂O₅, SrTa₂O₆, LaLuO₃ and a bismuth borate.", "electronic_dielectric_constant": 4.32, "static_dielectric_constant": 17.6, "mean_born_charges_e": {"Al": 3.06, "Hf": 5.12, "O": -2.41, "Ta": 5.8, "Zr": 5.17}}, "run_times": ["r²SCAN+rVV10 relaxation, perturbation theory with a field and Allen–Feldman sums in our DFT code (101 atoms): 658 s on 16 vCPUs (AMD EPYC)."]}